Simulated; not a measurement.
{"material": "Im-3m V(110) on Pm-3m FeNi₃(100)", "family": "joints between two conductors", "design": {"substrate": "FeNi3", "film": "V", "fit": 1}, "method": "One abrupt interface between two stoichiometric slabs in vacuum, at 0 K, with the film strained to the substrate. Indices are on the axes of each space group's standard setting. Each crystal was relaxed beforehand in r²SCAN+rVV10 in VASP. The learned potential PET-MAD ranked its faces and endings, and with D3 chose the arrangement, and but for magnetic metals and some other magnets set the film's thinning and inner displacements and each slab's far face, which DFT holds as they are. r²SCAN+rVV10 in our DFT code (PAW, 480 eV, dipole correction) relaxed up to 6 Å on each side of the interface, and the same atoms of each slab alone, for up to three pairs of endings. The values are those of the pair with the highest work of separation less the cost of its two cuts, which is the potential's less what the bare slabs gain in DFT.", "check_against_measurements": {"summary": "The works were compared with published values for 30 pairs. The 6 pairs of solid elements, whose values rest on estimated surface energies, were 0.27 J/m² off (root mean square), but the 24 of a metal on a carbide, nitride or boride, mostly measured as liquid drops and then raised by 28% (the median by which the solid metals' calculated surface energies exceed their liquids' measured surface tensions), were 1.3 J/m² too high on average, and their differences hardly beat predicting none (1.15 against 1.26 J/m²). The work functions of 41 faces, nearly all of elements, were 0.31 eV off, and 0.11 eV too low on average. Works between other compounds, and the distance, are unchecked. About a fifth of the library was added after this comparison: most of its magnets, ordered alloys and semimetals, every crystal of over 24 atoms, and those with Pr, Nd or a noble gas.", "properties": {"work of separation": {"bar": "missed, with an error in a change of 1.18 J/m², against a bar of 0.45 and 1.44 for predicting no change", "least_change_taken_as_resolved": "1.45 J/m²"}, "contact potential": {"bar": "missed, with an error in a change of 0.41 eV, against a bar of 0.30 and 0.82 for predicting no change", "least_change_taken_as_resolved": "0.45 eV"}}}, "warnings": ["V is taken to have no magnetic order, and so has no spin here, whether or not r²SCAN would give it a moment.", "Nothing tests how far the two crystals would react in time, or whether this interface could be grown. Other faces, endings or oxygen contents can give very different values."], "substrate": {"formula": "FeNi3", "space_group": "Pm-3m", "lattice_lengths_A": [3.505, 3.505, 3.505], "face": "(100)", "cells_in_the_ending": 1, "outer_planes_before_relaxing": "Ni₂, FeNi at 1.8 Å", "on_the_relaxed_bare_face": "each element's outermost atom lies at a depth of 0.0 Å for Ni and 1.6 Å for Fe", "bare_work_function_eV": 4.82}, "film": {"formula": "V", "space_group": "Im-3m", "lattice_lengths_A": [2.979, 2.979, 2.979], "face": "(110)", "cells_in_the_ending": 1, "outer_planes_before_relaxing": "V, V at 2.1 Å", "note": "The lattice lengths are the unstrained crystal's, and the bare levels the strained film's.", "bare_work_function_eV": 5.0}, "fit": "6 cells of V(110) on 3 of FeNi₃(100), with [1-1-1] along [011], in 36.8 Å² and 84 atoms; the film is strained by +1.9% and −3.9% in the plane and +1.8% along its normal", "values": {"work_of_separation_J_per_m2": 5.99, "shortest_distance_across_A": 2.43, "contact_potential_eV": 0.18}, "standard_errors": {}, "definitions": {"work_of_separation_J_per_m2": "The energy to part the interface into two relaxed slabs, with the film still strained.", "shortest_distance_across_A": "The shortest distance between an atom of the substrate and one of the film.", "contact_potential_eV": "The film's work function less the substrate's, on the bare faces that join."}, "search": ["the learned potential PET-MAD, with D3's dispersion, relaxed 32 placings of 2 pairs of endings, and has a work of separation of 6.33 J/m² for this one", "FeNi₃ ends, before relaxing and in one cell of its face, in Ni₂, FeNi at 1.8 Å", "the potential has no spin, and was given Cr in place of Fe", "in the search, ferromagnetic FeNi₃ kept its bulk's structure throughout"], "other_endings": ["in the same DFT with FeNi₃ ending in FeNi, Ni₂ at 1.8 Å, which ranks 0.45 J/m² behind: contact potential +0.12 eV and work of separation 5.57 J/m², with a bare work function of 4.88 eV for FeNi₃ and V–Ni nearest across (its joined cell's furthest atom, of V, moved 0.26 Å)"], "bonding": "shortest distance across 2.43 Å (V–Ni, the film's atom first); contacts within 1.17 times their covalent radii and 0.7 Å of both atoms' shortest: V–Ni 65.1 per nm² at 2.43–2.90 Å", "structure": {"cell_A": [[3.505, 3.505, 0.0], [-7.009, 3.505, 0.0], [0.0, 0.0, 38.4]], "symbols": "Fe Ni Ni Ni Fe Ni Ni Ni Fe Ni Ni Ni Fe Ni Ni Ni Fe Ni Ni Ni Fe Ni Ni Ni Fe Ni Ni Ni Fe Ni Ni Ni Fe Ni Ni Ni Fe Ni Ni Ni Fe Ni Ni Ni Fe Ni Ni Ni V V V V V V V V V V V V V V V V V V V V V V V V V V V V V V V V V V V V", "substrate_atoms": 48, "positions_from_the_learned_potential_A": [[-3.5, 3.5, 6.82], [-1.75, 5.26, 6.82], [-3.5, 5.26, 8.57], [-1.75, 3.5, 8.57], [-3.5, 3.5, 10.33], [-1.75, 5.26, 10.33], [-3.5, 5.26, 12.08], [-1.75, 3.5, 12.08], [-3.5, 3.5, 13.83], [-1.75, 5.26, 13.83], [-3.5, 5.26, 15.58], [-1.75, 3.5, 15.58], [-3.5, 3.5, 17.34], [-1.75, 5.26, 17.34], [-3.5, 5.26, 19.09], [-1.75, 3.5, 19.09], [0.0, 0.0, 6.82], [1.75, 1.75, 6.82], [-0.0, 1.75, 8.57], [-5.26, 3.5, 8.57], [0.0, 0.0, 10.33], [1.75, 1.75, 10.33], [-0.0, 1.75, 12.08], [-5.26, 3.5, 12.08], [0.0, 0.0, 13.83], [1.75, 1.75, 13.83], [-0.0, 1.75, 15.58], [-5.26, 3.5, 15.58], [0.0, 0.0, 17.34], [1.75, 1.75, 17.34], [-0.0, 1.75, 19.09], [-5.26, 3.5, 19.09], [-0.0, 3.5, 6.82], [-1.75, 1.75, 6.82], [-0.0, 5.26, 8.57], [1.75, 3.5, 8.57], [-0.0, 3.5, 10.33], [-1.75, 1.75, 10.33], [-0.0, 5.26, 12.08], [1.75, 3.5, 12.08], [-0.0, 3.5, 13.83], [-1.75, 1.75, 13.83], [-0.0, 5.26, 15.58], [1.75, 3.5, 15.58], [-0.0, 3.5, 17.34], [-1.75, 1.75, 17.34], [-0.0, 5.26, 19.09], [1.75, 3.5, 19.09], [-0.89, 4.37, 31.58], [-2.35, 4.67, 29.57], [-0.88, 4.38, 27.41], [-2.33, 4.69, 25.28], [-0.88, 4.39, 23.15], [-2.15, 4.88, 21.02], [-2.64, 2.62, 31.58], [-4.1, 2.91, 29.57], [-2.63, 2.62, 27.41], [-4.08, 2.93, 25.28], [-2.62, 2.62, 23.15], [-3.92, 3.11, 21.09], [2.03, 3.79, 31.58], [0.57, 4.08, 29.57], [2.04, 3.79, 27.41], [0.57, 4.07, 25.28], [2.02, 3.76, 23.14], [0.4, 3.88, 21.08], [-3.81, 4.96, 31.58], [1.74, 1.74, 29.57], [-3.8, 4.96, 27.41], [1.75, 1.75, 25.29], [-3.78, 4.99, 23.14], [-5.25, 5.25, 20.96], [0.28, 2.04, 31.58], [-1.18, 2.33, 29.57], [0.29, 2.04, 27.41], [-1.18, 2.31, 25.29], [0.28, 2.0, 23.13], [-1.37, 2.11, 21.01], [-5.56, 3.2, 31.58], [3.5, 3.5, 29.57], [-5.56, 3.21, 27.41], [3.5, 3.5, 25.28], [-5.53, 3.24, 23.14], [-3.5, 7.01, 21.04]], "relaxed_positions_A": [[-3.5, 3.5, 6.82], [-1.75, 5.26, 6.82], [-3.5, 5.26, 8.57], [-1.75, 3.5, 8.57], [-3.5, 3.5, 10.33], [-1.75, 5.26, 10.33], [-3.5, 5.26, 12.08], [-1.75, 3.5, 12.08], [-3.5, 3.5, 13.83], [-1.75, 5.26, 13.83], [-3.51, 5.25, 15.58], [-1.75, 3.5, 15.58], [-3.52, 3.5, 17.34], [-1.76, 5.25, 17.32], [-3.56, 5.2, 19.09], [-1.75, 3.5, 19.07], [0.0, 0.0, 6.82], [1.75, 1.75, 6.82], [0.0, 1.75, 8.57], [-5.26, 3.5, 8.57], [0.0, 0.0, 10.33], [1.75, 1.75, 10.33], [0.0, 1.75, 12.08], [-5.26, 3.5, 12.08], [0.0, 0.0, 13.83], [1.75, 1.75, 13.83], [0.0, 1.75, 15.58], [-5.26, 3.51, 15.58], [0.0, -0.0, 17.35], [1.75, 1.75, 17.32], [0.06, 1.81, 19.09], [-5.31, 3.44, 19.09], [0.0, 3.5, 6.82], [-1.75, 1.75, 6.82], [0.0, 5.26, 8.57], [1.75, 3.5, 8.57], [0.0, 3.5, 10.33], [-1.75, 1.75, 10.33], [0.0, 5.26, 12.08], [1.75, 3.5, 12.08], [0.0, 3.5, 13.83], [-1.75, 1.75, 13.83], [0.0, 5.26, 15.58], [1.76, 3.5, 15.58], [0.01, 3.51, 17.34], [-1.74, 1.76, 17.32], [0.0, 5.26, 19.06], [1.81, 3.57, 19.09], [-0.88, 4.38, 31.61], [-2.34, 4.67, 29.6], [-0.88, 4.38, 27.44], [-2.33, 4.68, 25.27], [-0.87, 4.38, 23.16], [-2.11, 4.92, 21.02], [-2.64, 2.63, 31.61], [-4.09, 2.92, 29.6], [-2.63, 2.63, 27.44], [-4.07, 2.93, 25.27], [-2.63, 2.63, 23.16], [-3.86, 3.17, 21.02], [2.04, 3.8, 31.61], [0.58, 4.09, 29.6], [2.04, 3.8, 27.44], [0.58, 4.08, 25.27], [2.01, 3.76, 23.13], [0.36, 3.83, 21.02], [-3.8, 4.96, 31.61], [1.75, 1.75, 29.6], [-3.8, 4.97, 27.44], [1.76, 1.75, 25.28], [-3.77, 4.99, 23.12], [-5.25, 5.25, 21.01], [0.29, 2.04, 31.61], [-1.17, 2.34, 29.6], [0.29, 2.05, 27.44], [-1.19, 2.33, 25.27], [0.26, 2.02, 23.13], [-1.4, 2.08, 21.02], [-5.56, 3.21, 31.61], [3.5, 3.5, 29.6], [-5.55, 3.21, 27.44], [3.5, 3.51, 25.28], [-5.52, 3.24, 23.13], [-3.5, 7.01, 21.01]], "largest_force_eV_per_A": 0.033}, "run_times": ["structure search with the learned potential PET-MAD and D3 (84 atoms): 116 s on 16 vCPUs (AMD EPYC).", "r²SCAN+rVV10 relaxation of a slab in our DFT code, 5 runs (36 to 84 atoms): 33 to 2,150 s each on 16 vCPUs (AMD EPYC, Intel Xeon).", "r²SCAN+rVV10 single point of a slab in our DFT code, 2 runs (84 atoms): 892 to 1,408 s each on 60 vCPUs (Intel Xeon).", "r²SCAN+rVV10 single point of a slab in our DFT code, 3 runs (36 to 48 atoms): 24 to 127 s each on 16 vCPUs (AMD EPYC, Intel Xeon).", "r²SCAN+rVV10 single point of a slab in our DFT code, with no result as it passed its time limit, 2 runs: 24,004 s each on 16 vCPUs (AMD EPYC, Intel Xeon)."]}